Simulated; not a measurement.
{"material": "amorphous SiO₂/largely crystalline HfO₂ with an oxide layer of 50% U and 50% Zr", "family": "dipole layers between amorphous silica and largely crystalline hafnia", "design": {"dopant": "U", "codopant": "Zr", "share": 50}, "added_cations_1e14_per_cm2": {"U": 3.63, "Zr": 3.63}, "method": "Learned potentials made this structure. NEP89 quenched the two films, and PET-MAD relaxed them, and then, with every mass set to 25 u, melted the middle of the stack at 5000 K, held it at 3200 K for 4.5 ps, cooled it to 1400 K in 9 ps and then to 100 K, and relaxed it. r²SCAN at 500 eV (PAW, Γ point, dipole correction) then relaxed it for up to 12 steps, towards 0.12 eV/Å. Atoms tagged 0 stayed where the potentials put them, and those tagged 2 moved as one body. The undoped stacks' and crystalline oxides' values were calculated beforehand in the DFT code, with the same PAW files. A threshold shift is the vacuum step of a blank, which is the same stack with a layer of HfO₂, less this stack's.", "check_against_measurements": "This method missed its check: for six elements, differences between mean shifts were 0.32 V off, where 0.25 was allowed and predicting no change gives 0.44. That supports a large change's direction, and not its size. The other quantities are unchecked. No measured shift was compared for U. No measured shift was compared for Zr.", "limits": "There is no silicon channel, gate metal or fixed charge, and the layer was put at the interface by hand. The potentials have no explicit long-range electrostatics. PET-MAD's energies favour large dipoles more than r²SCAN's do, so it probably exaggerates differences between layers. The slab's free faces can set its gap. The melt's height is fixed by an assumed volume for each oxide, which the added thickness mostly repeats.", "note": "This is one small glass. Its step scatters from glass to glass by 0.6 to 1.2 V, depending on the layer, so only the mean of many is a prediction. A state's shares are as the DFT code divides it among the atoms, and another division would give other shares.", "zero_of_the_shifts": "The blank only adds HfO₂ to HfO₂, which should shift nothing, yet its vacuum step lies 0.26 ± 0.05 V from that of the stack with no layer, for an unknown cause. So the zero of these shifts is unsure by about that much, and those from the blank were mostly more negative than the measured ones. This layer's mean shift is negative from the blank and positive from the stack with no layer, so the calculation doesn't show which way it moves a threshold.", "threshold_shift_of_all_cells_V": {"mean": -0.184, "standard_error": 0.067, "cells": 123, "mean_from_the_stack_with_no_layer": 0.084}, "r2SCAN": {"vacuum_step_hafnia_less_silica_eV": -1.83, "slab_gap_eV": 1.956, "highest_filled_state_shares": {"O": 0.93, "Si": 0.0, "Hf": 0.04, "Zr": 0.0, "U": 0.02}, "lowest_empty_state_shares": {"O": 0.1, "Si": 0.0, "Hf": 0.0, "Zr": 0.0, "U": 0.9}, "threshold_shift_V": 0.832, "largest_force_left_eV_per_angstrom": 0.546, "dopants": {"U": {"effective_coordination_number": 5.03, "oxygen_bond_angstrom": 2.033, "share_of_its_oxygens_on_Si": 0.24, "share_of_its_oxygens_on_Hf": 0.52}, "Zr": {"effective_coordination_number": 4.66, "oxygen_bond_angstrom": 2.034, "share_of_its_oxygens_on_Si": 0.3, "share_of_its_oxygens_on_Hf": 0.55}}, "Si_O_Si_bridges": 41, "oxygens_on_one_Si": 14, "O_O_bonds": 0}, "structure_from_the_learned_potentials": {"cell_angstrom": [10.5, 10.5, 30.0], "elements": "O O Si Si Si Si O Si O O O Si O O O O O O O O Si Si Si Si O O O O O O O Si O O O O O O Si O Si O O O Si Si Si Si O O Si Si Si O O O Si O O O O O O Si Si Si O O O O O O Hf O O O Hf O Hf O O Hf Hf O Hf O O O O Hf O Hf Hf O O O O O O O O O O O O O O O O Hf O O Hf Hf O Hf O O O O Hf Hf Hf O Hf Hf Hf Hf O O O O O O Hf O O O O Hf Hf O O Hf O Zr O O U U O O Zr O U U O O Zr O O O Zr O O O O O O O O O", "tags": "0100001111100111010100100100001000100110110110111110111110110001001100001121112222212221222111221122212121111112122221121212122112112221121121211111111111111111111111111111", "positions_angstrom": [[1.488, 1.186, 6.937], [3.856, 1.226, 10.251], [5.208, 3.607, 6.281], [2.001, 6.512, 8.502], [0.108, 1.765, 7.631], [2.524, 10.424, 6.711], [7.106, 3.163, 12.646], [8.127, 6.243, 15.46], [2.973, 5.805, 11.99], [4.92, 10.126, 12.175], [7.915, 7.698, 14.767], [10.142, 4.735, 7.931], [2.964, 9.984, 8.229], [9.692, 9.158, 10.552], [4.714, 9.272, 9.778], [0.644, 8.048, 18.819], [0.076, 7.246, 5.137], [1.11, 7.64, 12.444], [6.92, 10.474, 6.149], [6.898, 6.164, 16.516], [5.449, 0.636, 6.483], [6.545, 5.991, 6.422], [4.485, 6.014, 11.432], [3.738, 6.014, 6.146], [5.057, 3.62, 7.897], [6.53, 3.879, 10.076], [7.717, 6.801, 5.666], [5.443, 2.107, 5.804], [2.614, 6.814, 5.313], [1.752, 9.341, 5.779], [2.054, 7.093, 9.995], [5.653, 4.68, 8.96], [9.348, 0.839, 7.122], [1.266, 7.563, 7.505], [7.076, 9.12, 10.868], [9.539, 5.99, 7.11], [3.376, 6.123, 7.73], [5.049, 7.511, 11.638], [6.832, 4.368, 11.599], [9.103, 8.836, 6.252], [5.491, 8.986, 11.148], [0.192, 1.769, 9.241], [10.342, 3.314, 7.151], [9.475, 3.161, 11.181], [7.755, 3.425, 14.113], [9.23, 7.217, 6.066], [2.359, 4.695, 16.06], [9.719, 1.706, 10.554], [4.58, 5.486, 9.896], [9.183, 4.674, 9.214], [3.675, 0.63, 11.784], [4.172, 0.146, 9.108], [1.586, 6.472, 11.441], [9.337, 5.446, 21.15], [6.841, 10.329, 14.438], [0.343, 5.44, 11.267], [9.476, 4.721, 10.803], [7.96, 9.428, 8.346], [3.767, 1.892, 12.785], [8.385, 0.868, 10.154], [6.523, 4.466, 5.855], [3.907, 4.44, 5.718], [3.986, 0.092, 5.963], [8.289, 9.723, 9.958], [1.427, 7.761, 5.889], [8.323, 10.082, 6.92], [7.531, 2.852, 19.182], [2.589, 4.15, 17.552], [5.176, 6.732, 5.955], [1.083, 5.178, 8.542], [6.45, 5.825, 8.073], [5.37, 0.556, 8.102], [7.58, 1.472, 20.768], [9.486, 9.622, 13.553], [7.554, 4.047, 23.041], [2.338, 10.168, 11.64], [5.728, 10.059, 18.886], [9.136, 8.972, 17.15], [7.555, 7.828, 24.42], [0.56, 6.581, 22.838], [4.055, 4.053, 23.05], [5.805, 5.164, 23.324], [4.053, 7.831, 24.425], [7.527, 5.506, 19.254], [5.805, 10.419, 23.332], [0.555, 4.052, 23.05], [9.304, 1.282, 24.812], [4.651, 6.011, 18.991], [2.304, 1.287, 24.82], [4.054, 2.583, 24.444], [5.805, 1.284, 24.81], [0.585, 6.769, 20.621], [7.568, 6.909, 20.783], [3.601, 4.274, 15.08], [2.305, 8.979, 24.856], [2.305, 3.731, 24.863], [0.83, 8.765, 15.438], [0.865, 1.16, 16.509], [9.301, 3.727, 24.862], [0.558, 9.306, 23.04], [4.047, 1.334, 22.857], [6.53, 2.871, 15.096], [2.303, 6.537, 24.803], [9.565, 6.262, 16.212], [7.553, 1.329, 22.855], [5.841, 2.698, 21.03], [9.124, 2.656, 14.351], [5.752, 5.364, 21.218], [9.343, 7.98, 20.704], [2.053, 4.066, 19.432], [5.869, 7.87, 21.257], [4.043, 6.582, 22.839], [9.339, 9.416, 19.278], [0.557, 7.829, 24.425], [5.807, 8.975, 24.852], [2.305, 10.425, 23.337], [7.555, 9.302, 23.034], [2.161, 2.663, 20.998], [5.843, 1.12, 17.677], [4.053, 9.306, 23.04], [2.376, 9.498, 19.448], [0.554, 2.582, 24.444], [3.976, 1.643, 20.803], [9.306, 6.532, 24.792], [0.485, 1.509, 20.74], [9.305, 5.163, 23.324], [2.304, 5.169, 23.329], [4.183, 7.042, 20.749], [5.801, 0.218, 20.995], [5.808, 3.729, 24.862], [9.029, 3.563, 17.327], [9.287, 0.151, 21.187], [5.803, 6.535, 24.79], [0.556, 1.334, 22.857], [7.555, 2.58, 24.44], [0.427, 5.432, 19.098], [2.297, 0.166, 21.209], [9.303, 8.972, 24.85], [0.452, 2.865, 19.136], [10.22, 2.655, 16.003], [9.306, 10.419, 23.333], [4.33, 8.482, 19.181], [7.553, 6.576, 22.836], [9.286, 4.099, 19.406], [2.127, 6.305, 16.232], [5.984, 7.217, 17.849], [3.963, 3.238, 19.491], [7.76, 0.193, 19.162], [0.443, 9.64, 12.35], [5.765, 4.197, 19.485], [7.255, 8.146, 19.108], [5.806, 3.917, 17.578], [0.573, 7.382, 16.803], [7.976, 5.004, 14.426], [2.205, 10.327, 15.688], [8.018, 9.622, 15.592], [0.535, 0.06, 19.278], [8.524, 1.035, 16.365], [4.486, 2.648, 14.476], [2.314, 7.985, 20.807], [3.757, 1.289, 15.6], [3.833, 0.463, 19.2], [7.166, 2.376, 17.112], [9.268, 2.714, 20.95], [1.632, 0.337, 13.984], [2.567, 9.402, 17.343], [2.32, 5.458, 21.003], [5.513, 5.06, 12.26], [1.028, 3.991, 15.462], [8.148, 5.333, 11.522], [0.009, 1.026, 11.776], [6.028, 8.998, 17.014]]}, "structure_after_r2SCAN": {"cell_angstrom": [10.5, 10.5, 30.0], "elements": "O O Si Si Si Si O Si O O O Si O O O O O O O O Si Si Si Si O O O O O O O Si O O O O O O Si O Si O O O Si Si Si Si O O Si Si Si O O O Si O O O O O O Si Si Si O O O O O O Hf O O O Hf O Hf O O Hf Hf O Hf O O O O Hf O Hf Hf O O O O O O O O O O O O O O O O Hf O O Hf Hf O Hf O O O O Hf Hf Hf O Hf Hf Hf Hf O O O O O O Hf O O O O Hf Hf O O Hf O Zr O O U U O O Zr O U U O O Zr O O O Zr O O O O O O O O O", "tags": "0100001111100111010100100100001000100110110110111110111110110001001100001121112222212221222111221122212121111112122221121212122112112221121121211111111111111111111111111111", "positions_angstrom": [[1.488, 1.186, 6.937], [3.726, 1.084, 10.35], [5.208, 3.607, 6.281], [2.001, 6.512, 8.502], [0.108, 1.765, 7.631], [2.524, 10.424, 6.711], [7.049, 2.798, 12.463], [8.287, 5.37, 15.404], [3.011, 5.757, 12.001], [4.997, 10.013, 12.176], [7.983, 6.827, 14.744], [10.142, 4.735, 7.931], [2.964, 9.984, 8.229], [9.684, 9.062, 10.574], [4.726, 9.252, 9.761], [0.591, 6.85, 18.778], [0.076, 7.246, 5.137], [1.07, 7.504, 12.448], [6.92, 10.474, 6.149], [7.069, 5.08, 16.443], [5.449, 0.636, 6.483], [6.545, 5.991, 6.422], [4.539, 5.912, 11.458], [3.738, 6.014, 6.146], [5.057, 3.62, 7.897], [6.537, 3.831, 10.034], [7.717, 6.801, 5.666], [5.443, 2.107, 5.804], [2.614, 6.814, 5.313], [1.752, 9.341, 5.779], [2.059, 7.062, 10.009], [5.653, 4.68, 8.96], [9.348, 0.839, 7.122], [1.266, 7.563, 7.505], [7.1, 9.036, 10.837], [9.539, 5.99, 7.11], [3.376, 6.123, 7.73], [5.109, 7.414, 11.619], [6.841, 4.171, 11.602], [9.103, 8.836, 6.252], [5.52, 8.888, 11.108], [0.227, 1.714, 9.235], [10.342, 3.314, 7.151], [9.584, 3.037, 11.22], [7.802, 2.706, 13.897], [9.23, 7.217, 6.066], [2.347, 3.885, 16.123], [9.778, 1.601, 10.55], [4.568, 5.433, 9.907], [9.208, 4.596, 9.236], [3.655, 0.417, 11.87], [4.172, 0.146, 9.108], [1.613, 6.376, 11.43], [9.295, 4.146, 21.079], [6.626, 9.373, 14.616], [0.376, 5.342, 11.246], [9.509, 4.596, 10.826], [7.96, 9.428, 8.346], [3.728, 1.619, 12.949], [8.423, 0.796, 10.171], [6.523, 4.466, 5.855], [3.907, 4.44, 5.718], [3.986, 0.092, 5.963], [8.299, 9.664, 9.945], [1.427, 7.761, 5.889], [8.323, 10.082, 6.92], [7.577, 1.659, 19.035], [2.612, 3.324, 17.6], [5.176, 6.732, 5.955], [1.083, 5.178, 8.542], [6.45, 5.825, 8.073], [5.37, 0.556, 8.102], [7.62, 0.237, 20.685], [9.257, 9.166, 13.52], [7.601, 2.721, 22.965], [2.353, 9.928, 12.026], [5.768, 8.942, 18.702], [9.242, 8.072, 17.049], [7.602, 6.502, 24.344], [0.606, 5.256, 22.763], [4.102, 2.727, 22.975], [5.852, 3.838, 23.248], [4.1, 6.505, 24.35], [7.508, 4.33, 19.13], [5.852, 9.094, 23.257], [0.602, 2.726, 22.974], [9.351, -0.044, 24.737], [4.744, 4.812, 18.919], [2.35, -0.039, 24.744], [4.101, 1.257, 24.368], [5.852, -0.042, 24.734], [0.671, 5.563, 20.577], [7.736, 5.644, 20.74], [3.706, 3.584, 15.248], [2.352, 7.653, 24.781], [2.351, 2.406, 24.787], [0.829, 8.162, 15.183], [0.982, 0.297, 16.818], [9.348, 2.402, 24.786], [0.604, 7.98, 22.964], [4.094, 0.008, 22.781], [6.625, 2.088, 14.93], [2.35, 5.211, 24.728], [9.719, 5.444, 16.134], [7.6, 0.004, 22.779], [5.883, 1.441, 20.923], [9.113, 1.838, 14.08], [5.759, 4.067, 21.148], [9.47, 6.741, 20.796], [2.092, 2.859, 19.43], [5.991, 6.579, 21.108], [4.09, 5.256, 22.764], [9.364, 8.177, 19.299], [0.603, 6.503, 24.349], [5.854, 7.649, 24.776], [2.352, 9.099, 23.262], [7.602, 7.976, 22.958], [2.222, 1.395, 20.972], [6.142, -0.113, 17.303], [4.1, 7.98, 22.964], [2.455, 8.29, 19.306], [0.601, 1.256, 24.369], [4.017, 0.373, 20.731], [9.353, 5.206, 24.716], [0.536, 0.268, 20.678], [9.352, 3.837, 23.248], [2.351, 3.843, 23.253], [4.273, 5.814, 20.674], [5.812, -1.03, 20.877], [5.855, 2.403, 24.787], [9.191, 2.457, 17.159], [9.312, -1.117, 21.113], [5.85, 5.209, 24.715], [0.603, 0.008, 22.782], [7.601, 1.254, 24.365], [0.457, 4.188, 19.155], [2.43, -1.115, 21.108], [9.35, 7.647, 24.774], [0.507, 1.656, 19.129], [10.335, 1.611, 15.684], [9.353, 9.093, 23.257], [4.445, 7.308, 19.08], [7.6, 5.25, 22.76], [9.364, 2.857, 19.311], [2.074, 5.484, 16.203], [6.209, 5.977, 17.907], [3.986, 1.978, 19.389], [7.786, -1.005, 19.094], [0.297, 9.446, 12.435], [5.782, 2.961, 19.399], [7.593, 6.909, 19.061], [5.774, 2.716, 17.454], [0.648, 6.713, 16.686], [8.174, 4.223, 14.289], [2.064, 9.637, 15.682], [7.929, 8.697, 15.642], [0.604, -1.161, 19.258], [8.708, 0.126, 16.081], [4.53, 1.951, 14.686], [2.395, 6.732, 20.636], [3.644, 0.46, 15.655], [3.901, -0.689, 18.998], [7.322, 1.377, 16.916], [9.287, 1.446, 20.861], [0.961, 0.215, 14.362], [2.307, 8.276, 17.225], [2.392, 4.208, 20.981], [5.562, 4.93, 12.257], [1.125, 3.066, 15.451], [8.171, 5.122, 11.587], [0.071, 0.822, 11.719], [6.188, 7.772, 17.034]]}, "run_times": ["melt and quench of 2 cells with the learned potential PET-MAD, 64 runs (172 atoms): 4,223 to 6,069 s each on 4 vCPUs (AMD EPYC).", "r²SCAN relaxation, 127 runs (172 atoms): 439 to 5,403 s each on 16 vCPUs (AMD EPYC, Intel Xeon).", "HSE06 single point, 4 runs (172 atoms): 706 to 1,193 s each on 16 vCPUs (AMD EPYC, Intel Xeon)."]}